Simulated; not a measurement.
{"formula": "BiNiO3", "space_group": "P2_1/m", "property": "pair of antisites", "of": {"defect": "Bi and Ni on each other's sites", "charge": 0}, "method": {"name": "r²SCAN+U (U = 2.4 eV on Ni) supercell, relaxed in a fixed cell", "program": "dft", "known_error": "It wasn't checked against measurement; in our tests larger cells changed it by up to 0.52 eV, and may change it by more where the two atoms aren't neighbours or leave their sites."}, "notes": ["Two nearby atoms of unlike elements, from among Bi and Ni, were exchanged in an antiferromagnetic supercell of 80 atoms that repeats every 10.6 Å, and all atoms were relaxed in the fixed cell.", "Only the neutral defect was calculated, though in a crystal with a gap a charged one may cost less.", "An element's sites are numbered in the order in which the structure lists them.", "The values leave out spin–orbit coupling.", "The remaining notes are on the crystal's structure and ground state.", "In our tests on oxides of divalent Mn or Ni, the gap in r²SCAN with a U was mostly too narrow, by up to 1.8 eV.", "r²SCAN+U can choose the wrong magnetic order, or give one to a crystal that really has none."], "caution": "Some of these results are doubtful; see the notes after them.", "values": {"energy_to_exchange_two_nearby_atoms_eV": 1.67}, "structure": {"cell": {"a": 5.318, "b": 7.748, "c": 5.621, "beta": 90.49}, "sites": [["Bi", "2e", 0.0173, 0.25, 0.449], ["Bi", "2e", 0.4704, 0.25, 0.9333], ["Ni", "2a", 0, 0, 0], ["Ni", "2d", 0.5, 0, 0.5], ["O", "2e", 0.6121, 0.25, 0.5728], ["O", "2e", 0.8515, 0.25, 0.0304], ["O", "4f", 0.199, 0.0685, 0.7061], ["O", "4f", 0.3207, 0.0668, 0.1816]], "relaxed_in": "r²SCAN+U (U = 2.4 eV on Ni)", "starting_structure": "a calculated one from the Materials Project"}, "ground_state": {"method": "r²SCAN+U", "program": "dft", "energy_above_hull_meV_per_atom": 33, "magnetic_order": "antiferromagnetic"}, "notes_on_the_results": {"notes": ["The cheapest pair is Bi1–Ni1 (3.18 Å), whose exchange takes 1.67 eV.", "The mean distance to the atoms that were nearest to each site goes from 2.24 to 1.96 Å with Ni on Bi1's site (3 O) and from 2.06 to 2.11 Å with Bi on Ni1's site (6 O). The distances that shorten by 0.4 Å or more, to under 3.6 Å, are 2 Bi–O from 2.81 to 2.35 Å, 1 Ni–O from 2.86 to 2.28 Å, 1 Ni–Ni from 3.65 to 3.17 Å, 1 Bi–Ni from 4.00 to 3.59 Å, 1 Ni–O from 3.39 to 2.98 Å, 1 Ni–O from 3.69 to 3.27 Å and 2 more, which may include new bonds.", "The exchanged atoms' moments: Ni +1.6 μB, against +1.7 on its own site. Each is counted in a sphere whose size follows the atom's shortest bond, so part of a change can come from that. The crystal's gap in r²SCAN+U is 0.81 eV, and the swap leaves no level deep in it, and no free electrons or holes. Its filled levels lie up to about 0.2 eV above the valence band.", "With a U, electrons can settle in several states. Those beside the swap weren't fully searched, and no start moved an electron between atoms, so a lower state may have been missed.", "The swap is set against the supercell relaxed without it, which lies 0.09 eV under the undistorted crystal. One Bi lies 6.3 Å away, about as far as the supercell reaches, yet its bond to one O, which is 4.6 Å from the defect, goes from 2.23 to 2.41 Å. So the distortion may be that of the defect and its copies together, and a lone one's may differ. A learned potential (PET-OMat) gave DFT its first guesses, and found no other low minimum by pushing the atoms around this pair, leaving aside any in which it goes back. Also relaxed: Bi2–Ni1 (3.19 Å), 0.03 eV higher; Bi1–Ni2 (3.23 Å), 0.08 eV higher; Bi1–Ni1 (3.65 Å), 0.12 eV higher; Bi2–Ni1 (3.44 Å), 0.26 eV higher; Bi1–Ni2 (3.38 Å), 0.38 eV higher; Bi2–Ni2 (3.12 Å) from a pushed guess, 0.52 eV higher; Bi2–Ni2 (3.12 Å) from its first guess, 0.55 eV higher."]}, "run_times": {"this_property": ["The learned potential PET-OMat, relaxations of a supercell with an antisite pair (80 atoms, 7 defect positions): 59 s on 16 vCPUs (Intel Xeon).", "r²SCAN+U relaxation in a fixed cell, 10 runs (80 atoms, 16 k-points, spin-polarised): from 6.1 min (12 steps) to 14 min (10 steps) on 16 vCPUs (Intel Xeon), summing to 94 min.", "r²SCAN+U single point, 16 runs (spin-polarised): from 19 s (20 atoms, 64 k-points) to 10 min (80 atoms, 48 k-points) on 16 vCPUs, summing to 70 min.", "Together these used 44 vCPU-hours.", "Its runs, timed or not, include those on the perfect crystal."]}}